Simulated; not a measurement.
{"formula": "P4N4Br8", "space_group": "P4_2/n", "property": "band gap", "method": {"name": "HSE06, without phonons or spin–orbit coupling, but for the values that name the coupling", "program": "dft", "known_error": "In our tests on crystals of molecules or rare-gas atoms, HSE06's gap was 2 to 4.6 eV narrower than our G₀W₀'s and 3.8 narrower than one measured band gap, though 0.3 above one edge of absorption."}, "notes": ["HSE06's band edges were sought on its k-mesh, at points where the ground state's bands lie at or near their edges, and where its own levels pointed to a narrower gap. So a place that symmetry doesn't fix is usually taken from those bands, and is only rough.", "Coordinates of k are in the reciprocal axes of the conventional cell."], "structure": {"origin_choice": 2, "cell": {"a": 11.167, "c": 6.183}, "sites": [["P", "8g", 0.0801, 0.2043, 0.1921], ["N", "8g", 0.1168, 0.3403, 0.1673], ["Br", "8g", 0.0548, 0.14, 0.862], ["Br", "8g", 0.0985, 0.8078, 0.6632]], "relaxed_in": "r²SCAN+rVV10", "starting_structure": "a measured one from the Crystallography Open Database"}, "values": {"band_gap_eV": 4.4, "gap_type": "indirect", "valence_top_at": "M", "conduction_bottom_at": "near k = (0, 0, 0.33)", "least_direct_gap_eV": 4.45, "least_direct_gap_at": "near k = (0, 0, 0.33)", "band_gap_with_spin_orbit_eV": 4.39}, "ground_state": {"method": "r²SCAN+rVV10", "program": "dft", "energy_above_hull_meV_per_atom": 0, "band_gap_eV": 3.47, "magnetic_order": "none"}, "notes_on_the_results": {"notes": ["The gap with spin–orbit coupling is HSE06's, less the 0.01 eV that the coupling takes from the gap in r²SCAN on this structure."]}, "run_times": {"this_property": ["HSE06 single point with band energies (32 atoms, 8 k-points, bands at 3 k-points): 23 s on 32 vCPUs (Intel Xeon).", "r²SCAN single point (32 atoms, 12 k-points): 18 s on 4 vCPUs (AMD EPYC).", "r²SCAN single point (32 atoms, 54 k-points): 6 s on 16 vCPUs (AMD EPYC).", "r²SCAN single point with band energies, 2 runs (32 atoms, 12 k-points): 11 s (bands at 20 k-points) and 15 s (bands at 35 k-points) on 16 vCPUs (AMD EPYC).", "r²SCAN+SOC single point with band energies (32 atoms, 12 k-points, with a search for the band edges over many further k-points): 25 s on 16 vCPUs (AMD EPYC).", "Together these used 29 vCPU-minutes.", "Of these, the runs added for a study of the band edges with spin–orbit coupling (methods run: r²SCAN, r²SCAN+SOC) used 16 vCPU-minutes.", "A calculation may also rest on runs that weren't added for it."]}}